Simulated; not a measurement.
{"property": "migration barrier of a dopant or an impurity", "host": "HfSiO4", "host_structure": "zircon-type", "guest": "Ni", "defect": "interstitial Ni", "charge": 0, "unpaired_electrons": 0, "choice_of_charge": "A rough first look in r²SCAN tried the charges +2, +1 and 0. This one was taken as the lowest of those over part of the gap. It needn't be the stable one at a given Fermi level.", "definition": "The highest point of the lowest path that was found on which the guest can travel without end in at least one direction, counted from the defect's lowest form (a form is a relaxed local minimum), at a fixed charge and spin. As for diffusion in equilibrium, the path needn't pass through that form, though a guest that starts there has to get out of it first. The guest may take a host atom's site while that atom stays beside it (within 3.3 Å for the lowest form, unless the path has a lower one, and about 4.7 Å on the way, or 0.3 Å more in the larger cell). It leaves out the energy to form the defect, and any trapping at others.", "method": "Plane-wave PAW DFT in our DFT code, on the host's r²SCAN lattice, with the supercell fixed and all atoms free. Forms were relaxed from many starts and joined by climbing-image elastic bands, in r²SCAN at 420 eV, in 96 sites with one mean-value k-point. The search then went on from its low forms and hops in 324 sites with the Γ point. In all it took 67 relaxations and 36 bands in r²SCAN. r²SCAN's barrier is from single points on the deciding structures, at 520 eV with one mean-value k-point. HSE06's adds to each of those the change from r²SCAN to HSE06 in the 96-site cell, where both relaxed the forms and the bands. HSE06 had no search of its own. The barrier has no spin polarisation. Single points at 420 eV, with the searches' k-points, then tested the lowest form and the highest saddle against r²SCAN's triplet and, if that lay under 2.5 eV above, against a start with opposite spins. Warnings about magnetism can come from those. There is no zero-point, thermal, spin–orbit or added dispersion term.", "known_errors": "Against measured barriers of interstitials, r²SCAN missed 13 in covalent semiconductors, mostly silicon, by 0.11 eV on average (at worst 0.75 too low); 5 of H, Li and He in TiO₂, SnO₂ and In₂O₃ by 0.42 eV on average (at worst 1.15 too low); and 10 loosely measured ones, most in nitrides, by 0.43 eV on average (at worst 1.15 too low). HSE06 did about as well. None was of a halogen or in HfO₂, ZrO₂ or Al₂O₃, and a measured barrier can include trapping or be along a harder direction. The search can miss a lower form or path. A second one, with other random starts and twice the effort, moved 3 of 97 barriers by over 0.1 eV. VASP, on the same structures, came within 0.02 eV of 18 r²SCAN barriers of closed-shell defects in hosts with a gap, on average, and 0.11 at worst.", "migration_barrier_eV": {"r2SCAN": 0.17, "HSE06": 0.15}, "r2SCAN_barrier_is_for_travel": "along [0 0 1]", "directions": {"about": "These are r²SCAN's as relaxed, and those by extent count from form A. Directions and planes are in the conventional cell, and stand for their equivalents, which together may span more dimensions than one path does. All but the lowest had a lighter search, and so are upper bounds.", "r2SCAN_barriers_by_extent_of_travel_eV": {"along [0 0 1]": 0.17, "in all three dimensions": 2.38}}, "path": {"about": "Structures and energies here are r²SCAN's as relaxed, before the final single points, and energies count from form A. A letter stands for all of a form's copies by symmetry, and a hop may be taken either way. Up to five of the lowest forms are listed, with those on the path. Other atoms than those named may lie well off their sites.", "forms": {"A": {"r2SCAN_energy_eV": 0.0, "is": "Ni between the sites. Nearest to the guest are 2 O at 1.84 to 1.90 Å, 1 Si at 2.23 Å and 1 O at 2.25 Å."}}, "hops": [{"hop": 1, "between": ["A", "A"], "largest_moves": "Ni by 1.5 Å", "r2SCAN_energies_along_it_eV": [0.0, 0.17, 0.13, 0.07, 0.0], "is_the_highest": true}], "a_sequence_of_hops_that_repeats": [1], "at_the_highest_saddle": "Nearest to the guest are 1 O at 1.87 Å and 3 O at 2.08 to 2.12 Å."}, "r2SCAN_as_relaxed_by_sites_in_the_supercell_eV": {"96": 0.16, "324": 0.17, "96, for the larger cell's form and saddle": 0.16}, "structures": {"about": "The cells are the host's r²SCAN ones. The atoms are those within 4.5 Å of the guest, in Å from it, as r²SCAN relaxed them. The saddle needn't lie beside the lowest form.", "space_group": "I4_1/amd (141)", "conventional_cell_ang": [[6.582, 0.0, 0.0], [0.0, 6.582, 0.0], [0.0, 0.0, 5.971]], "supercell_ang": [[-9.872, 9.872, 8.957], [9.872, -9.872, 8.957], [9.872, 9.872, -8.957]], "lowest_form": ["Ni 0.00 0.00 0.00", "O -1.80 -0.26 -0.30", "O 1.84 -0.28 0.36", "Si -1.44 -1.49 0.83", "O 0.57 1.88 -1.10", "O -0.29 1.95 1.24", "Si 1.77 -1.55 -0.72", "Hf -1.57 1.89 -0.72", "O 0.61 -1.65 -1.86", "O -0.30 -1.70 2.02", "Hf 1.82 1.88 0.83", "Hf -1.52 -1.48 -2.19", "O -1.50 0.61 -2.60", "O -1.50 -2.69 -0.28", "O 1.76 0.60 2.70", "O 1.80 -2.71 0.41", "Si -1.51 1.84 2.30", "Hf 1.79 -1.51 2.34", "Si 1.79 1.82 -2.18", "O -2.72 1.85 1.22", "O -2.69 -1.48 1.89", "O 3.00 1.82 -1.09", "O -1.48 0.60 3.35", "O 1.77 0.59 -3.23", "O 3.01 -1.50 -1.76", "O -3.62 1.85 -1.11", "O -1.53 3.93 -0.29", "O -1.53 3.05 -2.61", "O -3.60 -1.51 -1.79", "O 1.81 3.92 0.40", "Hf -1.50 -1.50 3.81", "Hf 1.79 -1.50 -3.69", "O -0.29 -1.46 -4.11", "Si -1.51 1.82 -3.68", "O 3.87 1.81 1.23", "O 1.81 3.03 2.73"], "highest_saddle": ["Ni 0.00 0.00 0.00", "O -1.82 -0.13 -0.38", "O 0.71 -1.54 1.21", "O 0.62 1.94 0.54", "O 1.90 -0.20 -0.94", "Si 1.93 -1.48 0.11", "Si -1.45 -1.38 -1.39", "Hf -1.53 1.97 0.10", "Hf -1.48 -1.39 1.60", "O -1.56 0.71 2.04", "O -0.24 1.99 -1.84", "O -0.24 -1.39 -2.50", "O -1.48 -2.59 -0.31", "Hf 1.84 1.93 -1.40", "Si 1.85 1.91 1.61", "O 1.83 0.68 2.65", "O 1.89 -2.63 -1.01", "O 3.11 -1.42 1.19", "O 3.05 1.91 0.51", "Hf 1.84 -1.40 -2.91", "O -0.24 -1.36 3.50", "Si -1.47 1.94 -2.89", "O -2.69 1.99 -1.83", "O 1.83 0.69 -3.28", "Hf 1.85 -1.40 3.11", "O -2.66 -1.43 -2.50", "Si -1.48 1.92 3.09", "O -1.48 3.14 2.02", "O -3.56 -1.42 1.21", "O -3.58 1.95 0.51", "O -1.45 -3.46 2.01", "O -1.47 0.71 -3.95", "O -1.45 4.03 -0.30", "O 1.84 3.99 -0.98"]}, "warnings_in_any_run_including_those_set_aside": {"cutoff_below_recommended": "The cutoff of 420 eV is below the recommended 500 eV.", "changed_orbitals": "An atom's p, d or f electrons moved to other orbitals or atoms between two SCF runs.", "barrier_in_doubt": "The path is highest at an end point, so it has no barrier, to the accuracy of force_tolerance.", "neb_end_point": "The first end point is at least 0.105 eV higher than another geometry on the same side of the energy maximum, so the barrier from this end point is underestimated.", "lost_moment": "An atom or the cell lost its initial magnetic moment."}, "run_times": ["a first look at one charge, with several r²SCAN relaxations side by side, in our DFT code (97 atoms): 674 s on 16 vCPUs (AMD EPYC).", "a stretch of the search, which is many r²SCAN relaxations and elastic bands, in our DFT code, 2 runs (97 to 325 atoms): 4,478 to 5,568 s each on 16 vCPUs (AMD EPYC).", "r²SCAN single point, in our DFT code, 2 runs (97 atoms): 26 to 29 s each on 16 vCPUs (AMD EPYC).", "r²SCAN single point, at the higher cutoff and on the finer mesh, in our DFT code, 2 runs (325 atoms): 180 to 185 s each on 16 vCPUs (AMD EPYC).", "relaxations in r²SCAN and then in HSE06, in our DFT code (97 atoms): 180 s on 16 vCPUs (AMD EPYC).", "elastic bands in r²SCAN and then in HSE06, with their ends' relaxations, in our DFT code (97 atoms): 743 s on 16 vCPUs (AMD EPYC).", "HSE06 single point, in our DFT code (97 atoms): 80 s on 16 vCPUs (AMD EPYC).", "r²SCAN single points that test a closed shell against spin-polarised states, in our DFT code (325 atoms): 373 s on 16 vCPUs (AMD EPYC).", "r²SCAN and HSE06 single points that test a closed shell against spin-polarised states, in our DFT code, 2 runs (97 atoms): 229 to 250 s each on 16 vCPUs (AMD EPYC)."]}